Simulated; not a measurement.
{"formula": "ScPd5Ga", "space_group": "P4/mmm", "property": "electric field gradients and quadrupole couplings", "method": {"name": "r²SCAN", "program": "our DFT code", "known_error": "In our tests on 74 crystals, 83 quadrupole couplings of various elements lay typically 10% from the measured ones, and within 25% four times in five, though small ones can be far off."}, "notes": ["The gradients are for atoms at rest. Vzz is the tensor's principal value of largest size. A coupling is the size of eQVzz/h, for the isotope's tabulated quadrupole moment Q (Stone, IAEA, INDC(NDS)-0833, 2021). A site's number counts its element's sites in the structure's order."], "caution": "Some of these results are doubtful; see the notes after them.", "values": {"sites": {"Sc": {"Vzz_1e21_V_per_m2": -0.64, "asymmetry": 0.0, "isotope": "45Sc", "quadrupole_coupling_size_MHz": 3.39, "highest_NQR_line_MHz": 0.726}, "Pd1": {"Vzz_1e21_V_per_m2": -10.8, "asymmetry": 0.0, "isotope": "105Pd", "quadrupole_coupling_size_MHz": 172, "highest_NQR_line_MHz": 51.7}, "Pd2": {"Vzz_1e21_V_per_m2": -5.71, "asymmetry": 0.3, "isotope": "105Pd", "quadrupole_coupling_size_MHz": 91.2, "highest_NQR_line_MHz": 26.9}, "Ga": {"Vzz_1e21_V_per_m2": -1.55, "asymmetry": 0.0, "Vzz_axis": "along c", "isotope": "69Ga", "quadrupole_coupling_size_MHz": 6.4, "highest_NQR_line_MHz": 3.2}}}, "structure": {"cell": {"a": 4.018, "c": 6.938}, "sites": [["Sc", "1a", 0, 0, 0], ["Pd", "1c", 0.5, 0.5, 0], ["Pd", "4i", 0, 0.5, 0.2831], ["Ga", "1d", 0.5, 0.5, 0.5]], "relaxed_in": "r²SCAN", "starting_structure": "a calculated one from the Alexandria database"}, "ground_state": {"method": "r²SCAN", "program": "our DFT code", "energy_above_hull_meV_per_atom": 47, "magnetic_order": "none"}, "notes_on_the_results": {"notes": ["By Löwdin's projections, Ga's p orbital along the axis of Vzz holds 0.82 electrons, and the two across it 0.73 each on average. These counts move charge from anions to cations, so they compare only between sites with like neighbours, and to about 0.03 electron. In our tests an imbalance of under 0.2 electron followed the gradient poorly.", "The gradient at Pd1 and Pd2 is what is left of large parts that cancel. In our repeats of gradients over 0.3 × 10²¹ V/m² that passed our other checks, our DFT code's and VASP's sizes differed by over a quarter at 3 of 36 sites of Pd and 12 of 55 of Pt.", "At Sc, Pd1 and Pd2, a coarser mesh of k-points may change the gradient by up to a quarter, or by 0.04 × 10²¹ V/m² where it is small."]}, "run_times": {"this_property": ["Our DFT code, r²SCAN single point with electric field gradients (7 atoms, 3,584 k-points): 13 s on 16 vCPUs (AMD EPYC).", "Our DFT code, r²SCAN single point with electric field gradients (7 atoms, 1,690 k-points): 24 s on 4 vCPUs (AMD EPYC).", "Our DFT code, r²SCAN single point (7 atoms, 720 k-points): 20 s on 4 vCPUs (AMD EPYC).", "Together these used 6.4 vCPU-minutes."]}}